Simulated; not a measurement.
{"material": "amorphous Sc₀.₇Si₀.₃O₁N₀.₄₃ on GaN", "family": "amorphous insulators on GaN and silicon carbide", "design": {"channel": "GaN", "host": "Sc", "guest": "Si", "share": 0.3, "nitrogen": 0.3}, "what": "one periodic stack of amorphous Sc₀.₇Si₀.₃O₁N₀.₄₃ and GaN(0001), with two interfaces", "formula": "Ga120Sc35H18N143O57Si15", "method": "Quenched from the melt with the learned potential PET-MAD, and partly relaxed in r²SCAN with the channel's inner planes held. The barriers use this stack's line-up, HSE06 edges for the channel, and dielectric-dependent PBE0 edges for the vibrating glass. The channel is two mirrored halves, whose backs are capped with hydrogen and face each other across a gap.", "check_against_measurements": {"summary": "Barriers for holes were compared with 18 photoemission values from three groups, mostly of simple oxides on GaN. A change of insulator within one group's values was 0.63 eV off, against 1.03 eV for predicting no change, but among the metal oxides alone it was hardly better than predicting no change. Barriers for electrons failed the same check (1.6 eV off, no better than no change), and oxynitrides, the interface's own dipole and the other properties are unchecked.", "properties": {"barrier for holes": {"bar": "missed, with an error in a change of 0.63 eV, where 0.5 was allowed and predicting no change gives 1.03", "least_change_taken_as_resolved": "0.65 eV"}}, "failed": {"barrier for electrons": "an error in a change of 1.63 eV, against a bar of 0.50 and 1.60 for predicting no change"}}, "known_limit": "Against 12 measured cases on GaN and SiC, ten of this method's conduction edges were within about 0.8 eV, as often high as low. MgO's was about 3 eV too low, and that of an oxide of Al and Ti 1.5 eV too high. So a change in the barrier for electrons between insulators was no better than predicting none.", "caveats": ["By our own rule, a cell is partly crystallised if its cations' strongest Bragg peak is over half a perfect crystal's. Glassy ones have 0.15 to 0.4 of it, and some lie between.", "The hybrid's gaps of these glasses can miss those of real films by about 2 eV either way. Silica's is 9.9 eV against a measured 8.9 (Afanas'ev and Stesmans, 2000), and MgO's barriers on GaN are 2.3 eV for holes and 0.1 for electrons, against a measured 1.2 and 2.8 (Supardan and colleagues, 2019)."], "quench_ps": 13.8, "partly_crystallised": false, "strongest_bragg_peak_of_the_cations": 0.286, "barriers_ev": {"electrons": 1.752, "holes": -0.055}, "r2scan_gap_at_one_k_point_ev": 1.401, "largest_force_left_ev_angstrom": 0.063, "structure_from_learned_potential": {"lattice_angstrom": [[9.567, 5.524, 0.0], [-9.567, 5.524, 0.0], [0.0, 0.0, 46.098]], "sites_fractional": [["Ga", 0.005, 0.5032, 0.6085], ["Ga", 0.1728, 0.8375, 0.6083], ["Ga", 0.997, 0.9968, 0.6093], ["Ga", 0.1684, 0.3324, 0.608], ["Ga", 0.334, 0.662, 0.6063], ["Ga", 0.335, 0.1692, 0.6103], ["Ga", 0.4983, 0.4999, 0.6105], ["Ga", 0.664, 0.8356, 0.6081], ["Ga", 0.5006, 0.0005, 0.6014], ["Ga", 0.6658, 0.335, 0.6089], ["Ga", 0.8345, 0.6662, 0.6082], ["Ga", 0.839, 0.1713, 0.6091], ["N", 0.1698, 0.6702, 0.5942], ["N", 0.336, 0.0045, 0.5939], ["N", 0.1646, 0.1618, 0.5955], ["N", 0.3341, 0.4967, 0.5936], ["N", 0.4986, 0.833, 0.5932], ["N", 0.5003, 0.3363, 0.5949], ["N", 0.6659, 0.668, 0.5959], ["N", 0.8329, 0.0012, 0.5952], ["N", 0.6702, 0.1677, 0.5952], ["N", 0.8351, 0.4991, 0.5955], ["N", 0.0038, 0.8345, 0.5952], ["N", 0.0018, 0.335, 0.5944], ["Ga", 0.1667, 0.667, 0.552], ["Ga", 0.332, 0.0009, 0.5513], ["Ga", 0.1664, 0.1657, 0.5528], ["Ga", 0.3337, 0.4988, 0.5518], ["Ga", 0.4999, 0.832, 0.5508], ["Ga", 0.4997, 0.3341, 0.5528], ["Ga", 0.6659, 0.6659, 0.5528], ["Ga", 0.8338, 0.0004, 0.5525], ["Ga", 0.6691, 0.1687, 0.5517], ["Ga", 0.8338, 0.4999, 0.5526], ["Ga", 0.0005, 0.8338, 0.5525], ["Ga", 0.0007, 0.3338, 0.5522], ["N", 0.0, 0.5, 0.5384], ["N", 0.1667, 0.8333, 0.5384], ["N", 0.0, 0.0, 0.5384], ["N", 0.1667, 0.3333, 0.5384], ["N", 0.3333, 0.6667, 0.5384], ["N", 0.3333, 0.1667, 0.5384], ["N", 0.5, 0.5, 0.5384], ["N", 0.6667, 0.8333, 0.5384], ["N", 0.5, 0.0, 0.5384], ["N", 0.6667, 0.3333, 0.5384], ["N", 0.8333, 0.6667, 0.5384], ["N", 0.8333, 0.1667, 0.5384], ["Ga", 0.0, 0.5, 0.496], ["Ga", 0.1667, 0.8333, 0.496], ["Ga", 0.0, 0.0, 0.496], ["Ga", 0.1667, 0.3333, 0.496], ["Ga", 0.3333, 0.6667, 0.496], ["Ga", 0.3333, 0.1667, 0.496], ["Ga", 0.5, 0.5, 0.496], ["Ga", 0.6667, 0.8333, 0.496], ["Ga", 0.5, 0.0, 0.496], ["Ga", 0.6667, 0.3333, 0.496], ["Ga", 0.8333, 0.6667, 0.496], ["Ga", 0.8333, 0.1667, 0.496], ["N", 0.1667, 0.6667, 0.4821], ["N", 0.3333, 1.0, 0.4821], ["N", 0.1667, 0.1667, 0.4821], ["N", 0.3333, 0.5, 0.4821], ["N", 0.5, 0.8333, 0.4821], ["N", 0.5, 0.3333, 0.4821], ["N", 0.6667, 0.6667, 0.4821], ["N", 0.8333, 1.0, 0.4821], ["N", 0.6667, 0.1667, 0.4821], ["N", 0.8333, 0.5, 0.4821], ["N", 0.0, 0.8333, 0.4821], ["N", 1.0, 0.3333, 0.4821], ["Ga", 0.1667, 0.6667, 0.4396], ["Ga", 0.3333, 1.0, 0.4396], ["Ga", 0.1667, 0.1667, 0.4396], ["Ga", 0.3333, 0.5, 0.4396], ["Ga", 0.5, 0.8333, 0.4396], ["Ga", 0.5, 0.3333, 0.4396], ["Ga", 0.6667, 0.6667, 0.4396], ["Ga", 0.8333, 1.0, 0.4396], ["Ga", 0.6667, 0.1667, 0.4396], ["Ga", 0.8333, 0.5, 0.4396], ["Ga", 0.0, 0.8333, 0.4396], ["Ga", 1.0, 0.3333, 0.4396], ["N", 0.0, 0.5, 0.4257], ["N", 0.1667, 0.8333, 0.4257], ["N", 0.0, 0.0, 0.4257], ["N", 0.1667, 0.3333, 0.4257], ["N", 0.3333, 0.6667, 0.4257], ["N", 0.3333, 0.1667, 0.4257], ["N", 0.5, 0.5, 0.4257], ["N", 0.6667, 0.8333, 0.4257], ["N", 0.5, 0.0, 0.4257], ["N", 0.6667, 0.3333, 0.4257], ["N", 0.8333, 0.6667, 0.4257], ["N", 0.8333, 0.1667, 0.4257], ["Ga", 0.0, 0.5, 0.3833], ["Ga", 0.1667, 0.8333, 0.3833], ["Ga", 0.0, 0.0, 0.3833], ["Ga", 0.1667, 0.3333, 0.3833], ["Ga", 0.3333, 0.6667, 0.3833], ["Ga", 0.3333, 0.1667, 0.3833], ["Ga", 0.5, 0.5, 0.3833], ["Ga", 0.6667, 0.8333, 0.3833], ["Ga", 0.5, 0.0, 0.3833], ["Ga", 0.6667, 0.3333, 0.3833], ["Ga", 0.8333, 0.6667, 0.3833], ["Ga", 0.8333, 0.1667, 0.3833], ["N", 0.1667, 0.6667, 0.3694], ["N", 0.3333, 1.0, 0.3694], ["N", 0.1667, 0.1667, 0.3694], ["N", 0.3333, 0.5, 0.3694], ["N", 0.5, 0.8333, 0.3694], ["N", 0.5, 0.3333, 0.3694], ["N", 0.6667, 0.6667, 0.3694], ["N", 0.8333, 1.0, 0.3694], ["N", 0.6667, 0.1667, 0.3694], ["N", 0.8333, 0.5, 0.3694], ["N", 0.0, 0.8333, 0.3694], ["N", 1.0, 0.3333, 0.3694], ["H", 0.3333, 1.0, 0.3473], ["H", 0.1667, 0.1667, 0.3473], ["H", 0.3333, 0.5, 0.3473], ["H", 0.5, 0.8333, 0.3473], ["H", 0.6667, 0.6667, 0.3473], ["H", 0.6667, 0.1667, 0.3473], ["H", 0.8333, 0.5, 0.3473], ["H", 0.0, 0.8333, 0.3473], ["H", 1.0, 0.3333, 0.3473], ["Ga", 0.9965, 0.498, 0.9988], ["Ga", 0.1652, 0.8352, 0.0022], ["Ga", 0.9978, 0.0032, 0.0002], ["Ga", 0.1649, 0.3336, 0.0034], ["Ga", 0.3323, 0.6637, 0.0006], ["Ga", 0.3325, 0.1731, 0.9987], ["Ga", 0.5033, 0.5034, 0.9995], ["Ga", 0.6669, 0.834, 0.9962], ["Ga", 0.4998, 0.0007, 0.9995], ["Ga", 0.6657, 0.3336, 1.0], ["Ga", 0.8309, 0.6692, 0.9994], ["Ga", 0.8314, 0.1649, 0.0001], ["N", 0.1673, 0.6667, 0.0134], ["N", 0.3343, 0.004, 0.0134], ["N", 0.1651, 0.1664, 0.015], ["N", 0.335, 0.5018, 0.0147], ["N", 0.499, 0.832, 0.0121], ["N", 0.5007, 0.3362, 0.0139], ["N", 0.6659, 0.6706, 0.0136], ["N", 0.8285, 0.9981, 0.014], ["N", 0.6658, 0.1666, 0.0135], ["N", 0.8318, 0.502, 0.0131], ["N", 0.9982, 0.8351, 0.0142], ["N", 0.9957, 0.3318, 0.014], ["Ga", 0.1668, 0.6663, 0.0563], ["Ga", 0.3341, 0.0013, 0.0561], ["Ga", 0.1667, 0.1658, 0.0568], ["Ga", 0.3346, 0.5007, 0.0569], ["Ga", 0.5009, 0.8333, 0.0555], ["Ga", 0.5, 0.3337, 0.0561], ["Ga", 0.6667, 0.6678, 0.0558], ["Ga", 0.8323, 0.9992, 0.0561], ["Ga", 0.6668, 0.1668, 0.0562], ["Ga", 0.8331, 0.5006, 0.0558], ["Ga", 0.9992, 0.8335, 0.0564], ["Ga", 0.9987, 0.3329, 0.0565], ["N", 0.0, 0.5, 0.0702], ["N", 0.1667, 0.8333, 0.0702], ["N", 0.0, 0.0, 0.0702], ["N", 0.1667, 0.3333, 0.0702], ["N", 0.3333, 0.6667, 0.0702], ["N", 0.3333, 0.1667, 0.0702], ["N", 0.5, 0.5, 0.0702], ["N", 0.6667, 0.8333, 0.0702], ["N", 0.5, 0.0, 0.0702], ["N", 0.6667, 0.3333, 0.0702], ["N", 0.8333, 0.6667, 0.0702], ["N", 0.8333, 0.1667, 0.0702], ["Ga", 0.0, 0.5, 0.1127], ["Ga", 0.1667, 0.8333, 0.1127], ["Ga", 0.0, 0.0, 0.1127], ["Ga", 0.1667, 0.3333, 0.1127], ["Ga", 0.3333, 0.6667, 0.1127], ["Ga", 0.3333, 0.1667, 0.1127], ["Ga", 0.5, 0.5, 0.1127], ["Ga", 0.6667, 0.8333, 0.1127], ["Ga", 0.5, 0.0, 0.1127], ["Ga", 0.6667, 0.3333, 0.1127], ["Ga", 0.8333, 0.6667, 0.1127], ["Ga", 0.8333, 0.1667, 0.1127], ["N", 0.1667, 0.6667, 0.1266], ["N", 0.3333, 1.0, 0.1266], ["N", 0.1667, 0.1667, 0.1266], ["N", 0.3333, 0.5, 0.1266], ["N", 0.5, 0.8333, 0.1266], ["N", 0.5, 0.3333, 0.1266], ["N", 0.6667, 0.6667, 0.1266], ["N", 0.8333, 1.0, 0.1266], ["N", 0.6667, 0.1667, 0.1266], ["N", 0.8333, 0.5, 0.1266], ["N", 0.0, 0.8333, 0.1266], ["N", 1.0, 0.3333, 0.1266], ["Ga", 0.1667, 0.6667, 0.169], ["Ga", 0.3333, 1.0, 0.169], ["Ga", 0.1667, 0.1667, 0.169], ["Ga", 0.3333, 0.5, 0.169], ["Ga", 0.5, 0.8333, 0.169], ["Ga", 0.5, 0.3333, 0.169], ["Ga", 0.6667, 0.6667, 0.169], ["Ga", 0.8333, 1.0, 0.169], ["Ga", 0.6667, 0.1667, 0.169], ["Ga", 0.8333, 0.5, 0.169], ["Ga", 0.0, 0.8333, 0.169], ["Ga", 1.0, 0.3333, 0.169], ["N", 0.0, 0.5, 0.1829], ["N", 0.1667, 0.8333, 0.1829], ["N", 0.0, 0.0, 0.1829], ["N", 0.1667, 0.3333, 0.1829], ["N", 0.3333, 0.6667, 0.1829], ["N", 0.3333, 0.1667, 0.1829], ["N", 0.5, 0.5, 0.1829], ["N", 0.6667, 0.8333, 0.1829], ["N", 0.5, 0.0, 0.1829], ["N", 0.6667, 0.3333, 0.1829], ["N", 0.8333, 0.6667, 0.1829], ["N", 0.8333, 0.1667, 0.1829], ["Ga", 0.0, 0.5, 0.2254], ["Ga", 0.1667, 0.8333, 0.2254], ["Ga", 0.0, 0.0, 0.2254], ["Ga", 0.1667, 0.3333, 0.2254], ["Ga", 0.3333, 0.6667, 0.2254], ["Ga", 0.3333, 0.1667, 0.2254], ["Ga", 0.5, 0.5, 0.2254], ["Ga", 0.6667, 0.8333, 0.2254], ["Ga", 0.5, 0.0, 0.2254], ["Ga", 0.6667, 0.3333, 0.2254], ["Ga", 0.8333, 0.6667, 0.2254], ["Ga", 0.8333, 0.1667, 0.2254], ["N", 0.1667, 0.6667, 0.2392], ["N", 0.3333, 1.0, 0.2392], ["N", 0.1667, 0.1667, 0.2392], ["N", 0.3333, 0.5, 0.2392], ["N", 0.5, 0.8333, 0.2392], ["N", 0.5, 0.3333, 0.2392], ["N", 0.6667, 0.6667, 0.2392], ["N", 0.8333, 1.0, 0.2392], ["N", 0.6667, 0.1667, 0.2392], ["N", 0.8333, 0.5, 0.2392], ["N", 0.0, 0.8333, 0.2392], ["N", 1.0, 0.3333, 0.2392], ["H", 0.3333, 1.0, 0.2614], ["H", 0.1667, 0.1667, 0.2614], ["H", 0.3333, 0.5, 0.2614], ["H", 0.5, 0.8333, 0.2614], ["H", 0.6667, 0.6667, 0.2614], ["H", 0.6667, 0.1667, 0.2614], ["H", 0.8333, 0.5, 0.2614], ["H", 0.0, 0.8333, 0.2614], ["H", 1.0, 0.3333, 0.2614], ["O", 0.3777, 0.2826, 0.8107], ["Sc", 0.4039, 0.1986, 0.7304], ["Sc", 0.7915, 0.001, 0.6708], ["O", 0.3505, 0.6591, 0.6458], ["Sc", 0.9938, 0.6807, 0.7241], ["Sc", 0.6727, 0.1745, 0.9327], ["O", 0.4927, 0.3057, 0.6942], ["N", 0.8044, 0.0887, 0.7806], ["O", 0.1287, 0.7296, 0.758], ["Sc", 0.9991, 0.8432, 0.9398], ["Si", 0.4683, 0.388, 0.8381], ["O", 0.1978, 0.0323, 0.7667], ["O", 0.8261, 0.6969, 0.9598], ["O", 0.6492, 0.3141, 0.6479], ["O", 0.1925, 0.3532, 0.9636], ["N", 0.9445, 0.1, 0.8511], ["O", 0.3497, 0.9555, 0.8613], ["Si", 0.9012, 0.8081, 0.6682], ["O", 0.3282, 0.6318, 0.9553], ["Sc", 0.5222, 0.3445, 0.9365], ["Sc", 0.332, 0.0072, 0.9401], ["O", 0.4483, 0.5241, 0.8412], ["Sc", 0.2028, 0.2047, 0.7896], ["Sc", 0.2383, 0.9949, 0.6806], ["O", 0.9881, 0.9613, 0.7982], ["N", 0.8811, 0.3003, 0.7429], ["N", 0.9261, 0.8107, 0.7463], ["Si", 0.8508, 0.6176, 0.897], ["Si", 0.9428, 0.8154, 0.8246], ["O", 0.4576, 0.0586, 0.8003], ["Si", 0.0261, 0.2659, 0.8406], ["N", 0.2877, 0.3028, 0.7502], ["O", 0.6968, 0.5129, 0.9117], ["N", 0.6795, 0.8538, 0.9536], ["Sc", 0.3416, 0.1097, 0.8804], ["N", 0.5831, 0.2259, 0.7474], ["Sc", 0.3212, 0.9204, 0.7692], ["O", 0.8742, 0.0314, 0.9104], ["O", 0.4968, 0.9963, 0.9587], ["O", 0.309, 0.8366, 0.9152], ["Sc", 0.5082, 0.6795, 0.6724], ["O", 0.8641, 0.1811, 0.6498], ["Si", 0.8386, 0.1278, 0.7446], ["Si", 0.507, 0.7502, 0.7693], ["Sc", 0.3145, 0.5411, 0.8817], ["O", 0.5216, 0.6959, 0.8989], ["O", 0.0982, 0.2963, 0.8079], ["Sc", 0.1735, 0.7852, 0.876], ["O", 0.4856, 0.1691, 0.9128], ["O", 0.4804, 0.5069, 0.6508], ["N", 0.2519, 0.7802, 0.806], ["O", 0.21, 0.1479, 0.7028], ["O", 0.845, 0.7681, 0.901], ["O", 0.548, 0.4634, 0.764], ["N", 0.4953, 0.5116, 0.9576], ["Si", 0.4229, 0.4784, 0.749], ["Sc", 0.3269, 0.3391, 0.6751], ["O", 0.1595, 0.5779, 0.8972], ["Sc", 0.8324, 0.4836, 0.8274], ["O", 0.7669, 0.3643, 0.788], ["O", 0.4011, 0.7565, 0.6974], ["O", 0.3008, 0.4122, 0.9159], ["O", 0.9497, 0.9576, 0.6501], ["Sc", 0.255, 0.5665, 0.7232], ["Sc", 0.2839, 0.6058, 0.8111], ["O", 0.0293, 0.8295, 0.6889], ["N", 0.1615, 0.0205, 0.9078], ["O", 0.2133, 0.8546, 0.648], ["Sc", 0.7733, 0.0858, 0.8794], ["Si", 0.8347, 0.0066, 0.9456], ["N", 0.0629, 0.8707, 0.8516], ["Si", 0.0873, 0.6813, 0.7922], ["O", 0.0052, 0.6866, 0.9146], ["Sc", 0.9185, 0.3043, 0.7884], ["O", 0.8476, 0.6756, 0.6476], ["Sc", 0.9817, 0.9586, 0.8784], ["N", 0.8138, 0.5201, 0.7383], ["Sc", 0.4934, 0.8373, 0.9275], ["Sc", 0.0289, 0.3513, 0.6703], ["O", 0.1155, 0.6053, 0.7036], ["Sc", 0.55, 0.2601, 0.7911], ["Sc", 0.7868, 0.8655, 0.7293], ["O", 0.061, 0.5231, 0.7987], ["O", 0.9038, 0.3179, 0.8382], ["Si", 0.0256, 0.9615, 0.7625], ["N", 0.3302, 0.1831, 0.9578], ["O", 0.6358, 0.8568, 0.6476], ["O", 0.4654, 0.8635, 0.7543], ["O", 0.1366, 0.3858, 0.8621], ["N", 0.3481, 0.1731, 0.6507], ["N", 0.6478, 0.7459, 0.7577], ["N", 0.0025, 0.0973, 0.7442], ["Sc", 0.6641, 0.6744, 0.9317], ["O", 0.6162, 0.0056, 0.907], ["O", 0.7697, 0.7995, 0.6874], ["Sc", 0.4399, 0.9105, 0.8297], ["O", 0.4293, 0.5247, 0.7133], ["O", 0.6437, 0.9528, 0.8462], ["O", 0.4072, 0.2985, 0.867], ["O", 0.0478, 0.5152, 0.6477], ["O", 0.159, 0.836, 0.9613], ["O", 0.6232, 0.4151, 0.828], ["Sc", 0.1473, 0.6526, 0.9377], ["Sc", 0.7556, 0.6286, 0.7674], ["N", 0.3587, 0.5808, 0.7649], ["N", 0.8943, 0.5531, 0.8679], ["Si", 0.7586, 0.3527, 0.748], ["O", 0.8159, 0.1388, 0.9586], ["N", 0.146, 0.3526, 0.7055], ["O", 0.01, 0.5033, 0.9601], ["N", 0.9347, 0.6796, 0.8034], ["O", 0.1702, 0.3261, 0.6478], ["O", 0.8193, 0.2663, 0.9002], ["O", 0.3543, 0.6955, 0.8514], ["Si", 0.1492, 0.2257, 0.7254], ["Sc", 0.2125, 0.6911, 0.6665], ["O", 0.5037, 0.7711, 0.805], ["Sc", 0.9743, 0.428, 0.881], ["Sc", 0.5834, 0.7378, 0.8493], ["Sc", 0.8046, 0.9793, 0.8162], ["O", 0.3302, 0.9834, 0.7215], ["O", 0.4982, 0.0728, 0.6772], ["Si", 0.3331, 0.4823, 0.9484], ["Si", 0.51, 0.2207, 0.6665], ["Sc", 0.1676, 0.1782, 0.9368], ["N", 0.9867, 0.0175, 0.9591], ["Sc", 0.5085, 0.9652, 0.7133], ["N", 0.7807, 0.7899, 0.8342], ["N", 0.7419, 0.0268, 0.7147], ["O", 0.6544, 0.3148, 0.9597]]}, "structure_after_r2scan": {"lattice_angstrom": [[9.567, 5.524, 0.0], [-9.567, 5.524, 0.0], [0.0, 0.0, 46.098]], "sites_fractional": [["Ga", 0.0044, 0.5023, 0.6089], ["Ga", 0.1725, 0.8365, 0.6085], ["Ga", 0.9967, 0.9956, 0.6098], ["Ga", 0.1677, 0.3321, 0.6087], ["Ga", 0.333, 0.6615, 0.6067], ["Ga", 0.3339, 0.1683, 0.6105], ["Ga", 0.4974, 0.4992, 0.611], ["Ga", 0.6635, 0.8348, 0.6086], ["Ga", 0.5002, 0.9999, 0.6026], ["Ga", 0.6648, 0.3338, 0.6094], ["Ga", 0.8339, 0.6655, 0.6085], ["Ga", 0.839, 0.1704, 0.61], ["N", 0.1691, 0.6692, 0.5942], ["N", 0.3359, 0.0038, 0.594], ["N", 0.1634, 0.1615, 0.5957], ["N", 0.3335, 0.4964, 0.5939], ["N", 0.4983, 0.8326, 0.5935], ["N", 0.5, 0.336, 0.5951], ["N", 0.6653, 0.6675, 0.596], ["N", 0.8329, 0.0005, 0.5956], ["N", 0.6702, 0.167, 0.5955], ["N", 0.8341, 0.4983, 0.5956], ["N", 0.0032, 0.8337, 0.5952], ["N", 0.0013, 0.3341, 0.5947], ["Ga", 0.1667, 0.667, 0.5522], ["Ga", 0.3323, 0.0009, 0.5517], ["Ga", 0.1662, 0.1658, 0.5531], ["Ga", 0.3336, 0.4987, 0.5522], ["Ga", 0.4998, 0.8322, 0.5512], ["Ga", 0.4996, 0.3342, 0.553], ["Ga", 0.6657, 0.6659, 0.5531], ["Ga", 0.8338, 0.0004, 0.5529], ["Ga", 0.6689, 0.1684, 0.5522], ["Ga", 0.8337, 0.4998, 0.5529], ["Ga", 0.0005, 0.8338, 0.5527], ["Ga", 0.0006, 0.3337, 0.5526], ["N", 0.0, 0.5, 0.5384], ["N", 0.1667, 0.8333, 0.5384], ["N", 0.0, 0.0, 0.5384], ["N", 0.1667, 0.3333, 0.5384], ["N", 0.3333, 0.6667, 0.5384], ["N", 0.3333, 0.1667, 0.5384], ["N", 0.5, 0.5, 0.5384], ["N", 0.6667, 0.8333, 0.5384], ["N", 0.5, 0.0, 0.5384], ["N", 0.6667, 0.3333, 0.5384], ["N", 0.8333, 0.6667, 0.5384], ["N", 0.8333, 0.1667, 0.5384], ["Ga", 0.0, 0.5, 0.496], ["Ga", 0.1667, 0.8333, 0.496], ["Ga", 0.0, 0.0, 0.496], ["Ga", 0.1667, 0.3333, 0.496], ["Ga", 0.3333, 0.6667, 0.496], ["Ga", 0.3333, 0.1667, 0.496], ["Ga", 0.5, 0.5, 0.496], ["Ga", 0.6667, 0.8333, 0.496], ["Ga", 0.5, 0.0, 0.496], ["Ga", 0.6667, 0.3333, 0.496], ["Ga", 0.8333, 0.6667, 0.496], ["Ga", 0.8333, 0.1667, 0.496], ["N", 0.1667, 0.6667, 0.4821], ["N", 0.3333, 1.0, 0.4821], ["N", 0.1667, 0.1667, 0.4821], ["N", 0.3333, 0.5, 0.4821], ["N", 0.5, 0.8333, 0.4821], ["N", 0.5, 0.3333, 0.4821], ["N", 0.6667, 0.6667, 0.4821], ["N", 0.8333, 1.0, 0.4821], ["N", 0.6667, 0.1667, 0.4821], ["N", 0.8333, 0.5, 0.4821], ["N", 0.0, 0.8333, 0.4821], ["N", 1.0, 0.3333, 0.4821], ["Ga", 0.1667, 0.6667, 0.4396], ["Ga", 0.3333, 1.0, 0.4396], ["Ga", 0.1667, 0.1667, 0.4396], ["Ga", 0.3333, 0.5, 0.4396], ["Ga", 0.5, 0.8333, 0.4396], ["Ga", 0.5, 0.3333, 0.4396], ["Ga", 0.6667, 0.6667, 0.4396], ["Ga", 0.8333, 1.0, 0.4396], ["Ga", 0.6667, 0.1667, 0.4396], ["Ga", 0.8333, 0.5, 0.4396], ["Ga", 0.0, 0.8333, 0.4396], ["Ga", 1.0, 0.3333, 0.4396], ["N", 0.0, 0.5, 0.4257], ["N", 0.1667, 0.8333, 0.4257], ["N", 0.0, 0.0, 0.4257], ["N", 0.1667, 0.3333, 0.4257], ["N", 0.3333, 0.6667, 0.4257], ["N", 0.3333, 0.1667, 0.4257], ["N", 0.5, 0.5, 0.4257], ["N", 0.6667, 0.8333, 0.4257], ["N", 0.5, 0.0, 0.4257], ["N", 0.6667, 0.3333, 0.4257], ["N", 0.8333, 0.6667, 0.4257], ["N", 0.8333, 0.1667, 0.4257], ["Ga", 0.0, 0.5, 0.3833], ["Ga", 0.1667, 0.8333, 0.3833], ["Ga", 0.0, 0.0, 0.3833], ["Ga", 0.1667, 0.3333, 0.3833], ["Ga", 0.3333, 0.6667, 0.3833], ["Ga", 0.3333, 0.1667, 0.3833], ["Ga", 0.5, 0.5, 0.3833], ["Ga", 0.6667, 0.8333, 0.3833], ["Ga", 0.5, 0.0, 0.3833], ["Ga", 0.6667, 0.3333, 0.3833], ["Ga", 0.8333, 0.6667, 0.3833], ["Ga", 0.8333, 0.1667, 0.3833], ["N", 0.1667, 0.6667, 0.3694], ["N", 0.3333, 1.0, 0.3694], ["N", 0.1667, 0.1667, 0.3694], ["N", 0.3333, 0.5, 0.3694], ["N", 0.5, 0.8333, 0.3694], ["N", 0.5, 0.3333, 0.3694], ["N", 0.6667, 0.6667, 0.3694], ["N", 0.8333, 1.0, 0.3694], ["N", 0.6667, 0.1667, 0.3694], ["N", 0.8333, 0.5, 0.3694], ["N", 0.0, 0.8333, 0.3694], ["N", 1.0, 0.3333, 0.3694], ["H", 0.3333, 1.0, 0.3473], ["H", 0.1667, 0.1667, 0.3473], ["H", 0.3333, 0.5, 0.3473], ["H", 0.5, 0.8333, 0.3473], ["H", 0.6667, 0.6667, 0.3473], ["H", 0.6667, 0.1667, 0.3473], ["H", 0.8333, 0.5, 0.3473], ["H", 0.0, 0.8333, 0.3473], ["H", 1.0, 0.3333, 0.3473], ["Ga", 0.9976, 0.4973, 0.9992], ["Ga", 0.166, 0.8345, 0.0018], ["Ga", 0.9983, 0.0024, 0.0002], ["Ga", 0.1655, 0.3329, 0.0035], ["Ga", 0.3327, 0.663, 0.0004], ["Ga", 0.3332, 0.1721, 0.9985], ["Ga", 0.5034, 0.5026, 0.9993], ["Ga", 0.6675, 0.8336, 0.9962], ["Ga", 0.5001, 0.9999, 0.9991], ["Ga", 0.6663, 0.3329, 0.9998], ["Ga", 0.8313, 0.6689, 0.9994], ["Ga", 0.832, 0.164, 1.0], ["N", 0.1682, 0.6666, 0.0135], ["N", 0.335, 0.003, 0.0133], ["N", 0.1659, 0.1659, 0.015], ["N", 0.3356, 0.5015, 0.0148], ["N", 0.4995, 0.8315, 0.0121], ["N", 0.5016, 0.3359, 0.0138], ["N", 0.666, 0.6698, 0.0136], ["N", 0.8291, 0.9977, 0.0141], ["N", 0.6665, 0.1659, 0.0134], ["N", 0.8324, 0.5015, 0.0131], ["N", 0.9992, 0.8345, 0.0141], ["N", 0.9962, 0.3305, 0.0142], ["Ga", 0.1671, 0.6665, 0.0562], ["Ga", 0.3342, 0.0013, 0.0558], ["Ga", 0.1668, 0.1658, 0.0566], ["Ga", 0.3347, 0.5008, 0.0568], ["Ga", 0.5008, 0.8333, 0.0554], ["Ga", 0.5001, 0.3338, 0.0559], ["Ga", 0.6665, 0.6676, 0.0557], ["Ga", 0.8323, 0.9992, 0.056], ["Ga", 0.6667, 0.1666, 0.056], ["Ga", 0.833, 0.5005, 0.0557], ["Ga", 0.9993, 0.8335, 0.0563], ["Ga", 0.9987, 0.3326, 0.0564], ["N", 0.0, 0.5, 0.0702], ["N", 0.1667, 0.8333, 0.0702], ["N", 0.0, 0.0, 0.0702], ["N", 0.1667, 0.3333, 0.0702], ["N", 0.3333, 0.6667, 0.0702], ["N", 0.3333, 0.1667, 0.0702], ["N", 0.5, 0.5, 0.0702], ["N", 0.6667, 0.8333, 0.0702], ["N", 0.5, 0.0, 0.0702], ["N", 0.6667, 0.3333, 0.0702], ["N", 0.8333, 0.6667, 0.0702], ["N", 0.8333, 0.1667, 0.0702], ["Ga", 0.0, 0.5, 0.1127], ["Ga", 0.1667, 0.8333, 0.1127], ["Ga", 0.0, 0.0, 0.1127], ["Ga", 0.1667, 0.3333, 0.1127], ["Ga", 0.3333, 0.6667, 0.1127], ["Ga", 0.3333, 0.1667, 0.1127], ["Ga", 0.5, 0.5, 0.1127], ["Ga", 0.6667, 0.8333, 0.1127], ["Ga", 0.5, 0.0, 0.1127], ["Ga", 0.6667, 0.3333, 0.1127], ["Ga", 0.8333, 0.6667, 0.1127], ["Ga", 0.8333, 0.1667, 0.1127], ["N", 0.1667, 0.6667, 0.1266], ["N", 0.3333, 1.0, 0.1266], ["N", 0.1667, 0.1667, 0.1266], ["N", 0.3333, 0.5, 0.1266], ["N", 0.5, 0.8333, 0.1266], ["N", 0.5, 0.3333, 0.1266], ["N", 0.6667, 0.6667, 0.1266], ["N", 0.8333, 1.0, 0.1266], ["N", 0.6667, 0.1667, 0.1266], ["N", 0.8333, 0.5, 0.1266], ["N", 0.0, 0.8333, 0.1266], ["N", 1.0, 0.3333, 0.1266], ["Ga", 0.1667, 0.6667, 0.169], ["Ga", 0.3333, 1.0, 0.169], ["Ga", 0.1667, 0.1667, 0.169], ["Ga", 0.3333, 0.5, 0.169], ["Ga", 0.5, 0.8333, 0.169], ["Ga", 0.5, 0.3333, 0.169], ["Ga", 0.6667, 0.6667, 0.169], ["Ga", 0.8333, 1.0, 0.169], ["Ga", 0.6667, 0.1667, 0.169], ["Ga", 0.8333, 0.5, 0.169], ["Ga", 0.0, 0.8333, 0.169], ["Ga", 1.0, 0.3333, 0.169], ["N", 0.0, 0.5, 0.1829], ["N", 0.1667, 0.8333, 0.1829], ["N", 0.0, 0.0, 0.1829], ["N", 0.1667, 0.3333, 0.1829], ["N", 0.3333, 0.6667, 0.1829], ["N", 0.3333, 0.1667, 0.1829], ["N", 0.5, 0.5, 0.1829], ["N", 0.6667, 0.8333, 0.1829], ["N", 0.5, 0.0, 0.1829], ["N", 0.6667, 0.3333, 0.1829], ["N", 0.8333, 0.6667, 0.1829], ["N", 0.8333, 0.1667, 0.1829], ["Ga", 0.0, 0.5, 0.2254], ["Ga", 0.1667, 0.8333, 0.2254], ["Ga", 0.0, 0.0, 0.2254], ["Ga", 0.1667, 0.3333, 0.2254], ["Ga", 0.3333, 0.6667, 0.2254], ["Ga", 0.3333, 0.1667, 0.2254], ["Ga", 0.5, 0.5, 0.2254], ["Ga", 0.6667, 0.8333, 0.2254], ["Ga", 0.5, 0.0, 0.2254], ["Ga", 0.6667, 0.3333, 0.2254], ["Ga", 0.8333, 0.6667, 0.2254], ["Ga", 0.8333, 0.1667, 0.2254], ["N", 0.1667, 0.6667, 0.2392], ["N", 0.3333, 1.0, 0.2392], ["N", 0.1667, 0.1667, 0.2392], ["N", 0.3333, 0.5, 0.2392], ["N", 0.5, 0.8333, 0.2392], ["N", 0.5, 0.3333, 0.2392], ["N", 0.6667, 0.6667, 0.2392], ["N", 0.8333, 1.0, 0.2392], ["N", 0.6667, 0.1667, 0.2392], ["N", 0.8333, 0.5, 0.2392], ["N", 0.0, 0.8333, 0.2392], ["N", 1.0, 0.3333, 0.2392], ["H", 0.3333, 1.0, 0.2614], ["H", 0.1667, 0.1667, 0.2614], ["H", 0.3333, 0.5, 0.2614], ["H", 0.5, 0.8333, 0.2614], ["H", 0.6667, 0.6667, 0.2614], ["H", 0.6667, 0.1667, 0.2614], ["H", 0.8333, 0.5, 0.2614], ["H", 0.0, 0.8333, 0.2614], ["H", 1.0, 0.3333, 0.2614], ["O", 0.3668, 0.2784, 0.8121], ["Sc", 0.3979, 0.1904, 0.7307], ["Sc", 0.7909, 0.9974, 0.6718], ["O", 0.3479, 0.6594, 0.646], ["Sc", 0.9871, 0.6716, 0.7247], ["Sc", 0.6735, 0.1728, 0.9326], ["O", 0.4873, 0.2982, 0.6945], ["N", 0.8013, 0.0816, 0.7807], ["O", 0.1219, 0.718, 0.7584], ["Sc", 0.9993, 0.8388, 0.9393], ["Si", 0.4619, 0.3874, 0.8385], ["O", 0.1941, 0.0252, 0.7657], ["O", 0.8255, 0.6967, 0.9601], ["O", 0.6463, 0.3103, 0.6482], ["O", 0.1941, 0.3507, 0.964], ["N", 0.9508, 0.1009, 0.8522], ["O", 0.3639, 0.9611, 0.8612], ["Si", 0.9019, 0.8061, 0.6687], ["O", 0.3292, 0.6302, 0.9559], ["Sc", 0.5215, 0.341, 0.9359], ["Sc", 0.3308, 0.0047, 0.939], ["O", 0.4425, 0.5249, 0.8417], ["Sc", 0.1935, 0.1945, 0.79], ["Sc", 0.236, 0.9917, 0.6809], ["O", 0.99, 0.959, 0.7983], ["N", 0.8751, 0.2932, 0.7433], ["N", 0.9189, 0.8024, 0.7469], ["Si", 0.8497, 0.6125, 0.8972], ["Si", 0.946, 0.8119, 0.8253], ["O", 0.4489, 0.0564, 0.7998], ["Si", 0.0249, 0.2645, 0.8402], ["N", 0.2832, 0.2948, 0.7506], ["O", 0.6948, 0.5106, 0.912], ["N", 0.6792, 0.8519, 0.9539], ["Sc", 0.3388, 0.1074, 0.8796], ["N", 0.5765, 0.2161, 0.7474], ["Sc", 0.3133, 0.9129, 0.7694], ["O", 0.8741, 0.0269, 0.9107], ["O", 0.4952, 0.9935, 0.9585], ["O", 0.3098, 0.8311, 0.9144], ["Sc", 0.5038, 0.6774, 0.6727], ["O", 0.8647, 0.1786, 0.6505], ["Si", 0.8354, 0.1218, 0.7448], ["Si", 0.4984, 0.7404, 0.7705], ["Sc", 0.3152, 0.5389, 0.8815], ["O", 0.5225, 0.6948, 0.8982], ["O", 0.0889, 0.2871, 0.8068], ["Sc", 0.2008, 0.7781, 0.8738], ["O", 0.4838, 0.1656, 0.9124], ["O", 0.4781, 0.5052, 0.6511], ["N", 0.247, 0.7761, 0.8065], ["O", 0.2054, 0.1422, 0.7028], ["O", 0.8472, 0.7648, 0.9012], ["O", 0.5406, 0.4531, 0.7656], ["N", 0.4947, 0.5086, 0.9574], ["Si", 0.4171, 0.4707, 0.75], ["Sc", 0.3241, 0.3362, 0.6757], ["O", 0.1583, 0.5716, 0.8976], ["Sc", 0.8263, 0.4789, 0.8275], ["O", 0.7583, 0.3565, 0.7881], ["O", 0.3965, 0.7504, 0.698], ["O", 0.2973, 0.4125, 0.9159], ["O", 0.953, 0.9565, 0.6506], ["Sc", 0.2532, 0.5626, 0.7238], ["Sc", 0.2761, 0.6006, 0.8131], ["O", 0.0289, 0.8224, 0.6891], ["N", 0.1633, 0.0195, 0.9085], ["O", 0.2116, 0.8519, 0.6479], ["Sc", 0.776, 0.0842, 0.8796], ["Si", 0.8349, 0.0039, 0.9457], ["N", 0.0689, 0.8684, 0.8517], ["Si", 0.0822, 0.6748, 0.7928], ["O", 0.9978, 0.6736, 0.9159], ["Sc", 0.9118, 0.2989, 0.7885], ["O", 0.845, 0.6743, 0.6478], ["Sc", 0.9855, 0.9542, 0.8783], ["N", 0.8071, 0.5127, 0.7393], ["Sc", 0.4953, 0.836, 0.9275], ["Sc", 0.0272, 0.3516, 0.6714], ["O", 0.1091, 0.5942, 0.7038], ["Sc", 0.5423, 0.26, 0.7908], ["Sc", 0.7782, 0.8573, 0.7307], ["O", 0.0535, 0.517, 0.8006], ["O", 0.896, 0.3069, 0.8386], ["Si", 0.0218, 0.9551, 0.7622], ["N", 0.3301, 0.1796, 0.9578], ["O", 0.6358, 0.8536, 0.648], ["O", 0.4589, 0.855, 0.7551], ["O", 0.1401, 0.3953, 0.8589], ["N", 0.3454, 0.1708, 0.6508], ["N", 0.6396, 0.7357, 0.7592], ["N", 0.998, 0.0905, 0.7441], ["Sc", 0.665, 0.6722, 0.9318], ["O", 0.6183, 0.0041, 0.9072], ["O", 0.7733, 0.8005, 0.6881], ["Sc", 0.4448, 0.9132, 0.8283], ["O", 0.4252, 0.5183, 0.7141], ["O", 0.6464, 0.9489, 0.846], ["O", 0.4087, 0.302, 0.8682], ["O", 0.0459, 0.5142, 0.6477], ["O", 0.1599, 0.8334, 0.9611], ["O", 0.6166, 0.4167, 0.8275], ["Sc", 0.1457, 0.6489, 0.9375], ["Sc", 0.7494, 0.6196, 0.7684], ["N", 0.3511, 0.5718, 0.7658], ["N", 0.8873, 0.5438, 0.8681], ["Si", 0.7514, 0.344, 0.7481], ["O", 0.8152, 0.1357, 0.9588], ["N", 0.1429, 0.3479, 0.7061], ["O", 0.0138, 0.4996, 0.9608], ["N", 0.9308, 0.6746, 0.804], ["O", 0.1697, 0.3278, 0.6483], ["O", 0.8229, 0.2632, 0.9008], ["O", 0.3375, 0.6989, 0.8533], ["Si", 0.1455, 0.2196, 0.7256], ["Sc", 0.2085, 0.6886, 0.6674], ["O", 0.494, 0.7616, 0.8063], ["Sc", 0.9729, 0.4253, 0.8807], ["Sc", 0.5893, 0.739, 0.8501], ["Sc", 0.8108, 0.9788, 0.8166], ["O", 0.3245, 0.9747, 0.7211], ["O", 0.4932, 0.0673, 0.677], ["Si", 0.3325, 0.4804, 0.9485], ["Si", 0.5065, 0.2159, 0.6667], ["Sc", 0.1659, 0.1746, 0.937], ["N", 0.9865, 0.0144, 0.9593], ["Sc", 0.504, 0.9597, 0.7141], ["N", 0.7848, 0.7899, 0.8353], ["N", 0.7364, 0.0194, 0.7151], ["O", 0.6529, 0.3122, 0.9597]]}, "definitions": "The barrier for holes is the channel's valence edge less the insulator's, and that for electrons is the insulator's conduction edge less the channel's. By our own rule, the glass's valence edge passes over one filled level for every 20 anions, which in oxides usually puts it 0.2 to 0.7 eV under the highest, and with nitrogen can put it further. Its conduction edge passes over up to as many empty levels that are spread over fewer than ten atoms.", "run_times": ["r²SCAN and HSE06 on the channel's crystal (4 atoms): 11 s on 16 vCPUs (Intel Xeon).", "melt, quench and vibrations of the glass with PET-MAD, 6 runs (112 atoms): 2,162 to 3,816 s each on 4 vCPUs (AMD EPYC).", "r²SCAN relaxation of the glass in the DFT code, 6 runs (112 atoms): 128 to 988 s each on 16 vCPUs (AMD EPYC, Intel Xeon).", "levels of the glass in the DFT code, once with HSE06 and twice with dielectric-dependent PBE0, 6 runs (112 atoms): 221 to 437 s each on 16 vCPUs (AMD EPYC).", "melt and quench of the insulator on the channel with PET-MAD, 10 runs (298 atoms): 1,197 to 2,655 s each on 16 vCPUs (AMD EPYC, Intel Xeon).", "r²SCAN relaxation of the stack in the DFT code, 10 runs (388 atoms): 313 to 947 s each on 16 vCPUs (AMD EPYC, Intel Xeon)."]}